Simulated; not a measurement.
{"material": "amorphous Si₅₃Zn₃₈B₉ oxide", "family": "silicate glasses and oxynitrides", "design": {"base": "Si", "second": "Zn", "second_percent": 38, "third": "B", "third_percent": 9, "fourth": null, "fourth_percent": 0, "nitrogen": 0}, "nominal_atomic_percent": {"B": 3.5, "O": 61.17, "Si": 20.58, "Zn": 14.76}, "method": "One cell of this glass, which learned potentials quenched from the melt and DFT then relaxed. One cell's values scatter about the glass's. Springs kept the hot anions from pairing. So fast a quench leaves more disorder than a real glass has, and the composition may really crystallise or unmix. VASP then calculated the cells in r²SCAN+rVV10 at one k-point, without spin. A learned potential proposes how the ions follow a strain or a field, and directions in which it slides are pinned. That can leave one cell's modulus a fifth too high. The moduli are Voigt's averages, an upper bound. Neighbours are counted within 1.32 times the cation's usual distance to its three nearest anions, and their means are over the cations. The mean bond length averages each kind of bond's median. The formation energy is from the elements' crystals and molecules, with no correction. The electrons' responses are plain r²SCAN's. The spectrum is of independent electrons on a finer mesh, with the empty bands raised by HSE06's shift. Tauc's line is fitted where α is 30,000 to 200,000 per cm, and no gap is given where it ends well below the cells' lowest transitions. The index is at 633 nm, from ε∞ in a finite field, with that spectrum's dispersion.", "check_against_measurements": {"summary": "Against measurements on dense films and bulk glasses of oxides and oxynitrides, this method's mean error, and its root-mean-square error in a change, were: density 1% low and 5% (45 cases); Young's modulus 18% low and 21% (29 cases); index 1% high and 3% (34 cases); dielectric constant κ 3% low and 37% (76 cases); Tauc gap 13% low and 23% (31 cases, and 1 with no value). Over amorphous materials of all sorts, they were 1% high and 2% for 50 bond lengths, and 1% high and 13% for 53 coordination numbers. No formation energy or thermal conductivity was compared.", "properties": {"density": {"bar": "met", "least_change_taken_as_resolved": "12%"}, "Young's modulus": {"bar": "missed, with an error in a change of 21% (23% among films), against a bar of 11% and 64% for predicting no change", "least_change_taken_as_resolved": "26%"}, "refractive index": {"bar": "missed, with an error in a change of 4.1% among films, against a bar of 3.5% and 19% for predicting no change", "least_change_taken_as_resolved": "7%"}, "dielectric constant κ": {"bar": "missed, with an error in a change of 37% (45% among films), against a bar of 15% and 90% for predicting no change", "least_change_taken_as_resolved": "57%"}, "Tauc gap": {"bar": "missed, with an error in a change of 23%, against a bar of 9% and 39% for predicting no change", "least_change_taken_as_resolved": "26%"}, "mean bond length": {"bar": "missed, with an error in a change of 2.7% among films, against a bar of 2% and 22% for predicting no change", "least_change_taken_as_resolved": "4%"}, "mean coordination number": {"bar": "missed, with an error in a change of 13% (15% among films), against a bar of 10% and 69% for predicting no change", "least_change_taken_as_resolved": "17%"}}}, "atoms_in_the_cell": {"B": 4, "O": 61, "Si": 20, "Zn": 15}, "density_g_per_cm3": 3.306, "youngs_modulus_gpa": 77.926, "mean_coordination": 4.0, "mean_bond_length_angstrom": 1.758, "formation_energy_ev_per_atom": -2.481, "static_dielectric_constant": 6.992, "refractive_index": 1.626, "bulk_modulus_gpa": 54.213, "shear_modulus_gpa": 30.912, "electronic_dielectric_constant": 2.603, "hse06_gap_between_levels_at_gamma_ev": 4.868, "failures": [], "structure_from_the_learned_potential": {"cubic_cell_side_angstrom": 10.956, "positions_angstrom": {"B": [[8.66, 3.057, 7.225], [5.731, 5.079, 1.347], [1.26, 2.243, 5.014], [7.179, 4.924, 6.481]], "O": [[7.985, 4.261, 7.453], [1.988, 1.513, 4.048], [7.498, 9.078, 3.339], [9.807, 7.255, 3.461], [6.823, 6.43, 3.552], [10.622, 10.494, 4.143], [1.502, 8.928, 10.554], [6.7, 4.224, 1.792], [3.454, 3.924, 10.611], [10.025, 6.43, 7.915], [2.98, 5.549, 5.941], [1.486, 10.079, 6.0], [8.643, 9.378, 0.233], [8.482, 10.247, 8.789], [2.289, 3.05, 5.695], [7.385, 6.263, 6.402], [5.81, 5.987, 0.391], [2.892, 7.384, 1.251], [4.466, 4.805, 1.981], [0.77, 6.959, 5.889], [0.149, 3.164, 4.233], [9.035, 2.696, 5.977], [10.61, 10.814, 10.481], [2.421, 10.033, 8.408], [4.975, 1.791, 6.366], [8.537, 3.964, 3.746], [5.809, 0.518, 1.286], [8.087, 8.658, 6.635], [0.484, 1.578, 1.517], [7.838, 7.047, 9.67], [3.188, 4.01, 8.037], [2.052, 0.627, 10.488], [10.176, 5.064, 1.855], [10.853, 2.404, 10.114], [1.738, 9.519, 2.207], [9.86, 5.175, 5.506], [5.364, 0.754, 8.728], [8.979, 2.287, 8.273], [3.951, 9.681, 10.613], [0.259, 7.453, 1.263], [3.773, 2.173, 1.508], [0.791, 4.621, 7.157], [0.468, 1.489, 5.916], [8.487, 1.225, 10.577], [2.718, 7.348, 4.05], [5.125, 8.367, 2.772], [4.203, 10.408, 6.544], [2.1, 4.305, 1.995], [5.409, 2.165, 3.544], [8.595, 6.947, 1.139], [3.022, 8.111, 6.59], [6.325, 8.528, 0.294], [3.842, 6.362, 9.514], [4.063, 0.054, 3.246], [6.323, 4.213, 5.736], [6.934, 0.002, 6.751], [5.891, 8.169, 5.303], [5.5, 4.49, 8.819], [5.818, 7.845, 7.926], [8.748, 3.995, 10.294], [9.728, 10.601, 6.568]], "Si": [[2.506, 10.068, 10.005], [9.03, 10.64, 10.245], [6.336, 7.94, 3.761], [3.421, 3.725, 1.255], [1.59, 8.34, 1.089], [5.393, 0.426, 7.172], [8.299, 10.164, 7.186], [3.947, 4.783, 9.319], [6.708, 7.77, 6.644], [4.795, 1.22, 2.378], [10.821, 5.88, 6.692], [9.237, 2.513, 9.861], [0.097, 10.901, 5.686], [2.789, 9.671, 6.901], [2.299, 4.289, 6.71], [10.007, 6.687, 1.953], [2.378, 7.025, 5.598], [9.675, 3.656, 4.837], [7.817, 7.937, 0.054], [0.569, 1.138, 10.905]], "Zn": [[3.418, 9.127, 3.178], [2.92, 6.042, 2.646], [6.558, 3.682, 3.757], [8.413, 4.584, 1.186], [9.356, 9.143, 3.765], [8.883, 5.552, 9.066], [6.323, 9.716, 1.852], [5.961, 6.456, 9.21], [4.475, 7.616, 0.107], [3.831, 1.501, 4.794], [8.483, 6.049, 4.305], [1.121, 0.271, 2.87], [0.416, 3.446, 2.259], [5.291, 3.373, 7.296], [5.285, 0.088, 10.424]]}}, "structure_relaxed_by_dft": {"cubic_cell_side_angstrom": 10.877, "positions_angstrom": {"B": [[8.576, 2.969, 7.149], [5.663, 5.133, 1.402], [1.288, 2.211, 4.985], [7.057, 4.894, 6.509]], "O": [[7.916, 4.174, 7.4], [2.004, 1.477, 4.012], [7.436, 8.921, 3.379], [9.796, 7.183, 3.396], [6.738, 6.28, 3.625], [10.543, 10.411, 4.117], [1.509, 8.887, 10.374], [6.607, 4.211, 1.758], [3.431, 3.976, 10.577], [9.908, 6.387, 7.885], [2.924, 5.508, 5.879], [1.542, 9.981, 5.912], [8.708, 9.27, 0.241], [8.396, 10.093, 8.725], [2.319, 2.997, 5.677], [7.1, 6.225, 6.708], [5.749, 6.118, 0.52], [2.78, 7.294, 1.226], [4.406, 4.826, 2.042], [0.72, 6.917, 5.855], [0.181, 3.149, 4.22], [8.935, 2.616, 5.892], [10.598, 10.759, 10.278], [2.527, 10.084, 8.319], [4.978, 1.774, 6.367], [8.506, 3.88, 3.638], [5.849, 0.524, 1.259], [8.037, 8.562, 6.486], [0.439, 1.565, 1.482], [7.714, 7.009, 9.597], [3.154, 4.015, 8.007], [2.095, 0.674, 10.42], [10.103, 5.028, 1.77], [10.79, 2.434, 10.008], [1.674, 9.455, 2.125], [9.71, 5.123, 5.479], [5.4, 0.593, 8.681], [8.91, 2.193, 8.192], [3.932, 9.585, 10.603], [0.161, 7.452, 1.091], [3.756, 2.178, 1.507], [0.741, 4.557, 7.08], [0.486, 1.465, 5.891], [8.452, 1.173, 10.513], [2.666, 7.357, 4.045], [5.077, 8.227, 2.72], [4.242, 10.319, 6.386], [2.057, 4.276, 2.027], [5.39, 2.126, 3.528], [8.447, 6.889, 1.154], [3.003, 8.02, 6.625], [6.317, 8.679, 0.237], [3.836, 6.39, 9.43], [4.073, 0.01, 3.17], [6.255, 4.207, 5.683], [6.964, 0.012, 6.632], [5.752, 8.048, 5.286], [5.481, 4.51, 8.78], [5.777, 8.168, 7.944], [8.629, 3.932, 10.201], [9.743, 10.452, 6.577]], "Si": [[2.549, 10.044, 9.919], [9.017, 10.527, 10.144], [6.244, 7.801, 3.764], [3.393, 3.727, 1.291], [1.526, 8.294, 0.991], [5.422, 0.38, 7.109], [8.279, 10.046, 7.113], [3.927, 4.795, 9.271], [6.588, 7.791, 6.648], [4.798, 1.205, 2.319], [10.693, 5.833, 6.656], [9.165, 2.468, 9.773], [0.143, 10.795, 5.649], [2.843, 9.609, 6.833], [2.267, 4.25, 6.672], [9.918, 6.648, 1.862], [2.332, 6.996, 5.585], [9.598, 3.591, 4.787], [7.755, 7.916, 0.048], [0.595, 1.163, 10.783]], "Zn": [[3.365, 9.059, 3.119], [2.836, 6.017, 2.675], [6.483, 3.682, 3.739], [8.327, 4.508, 1.16], [9.292, 9.039, 3.801], [8.707, 5.484, 8.972], [6.295, 9.693, 1.975], [5.827, 6.605, 9.073], [4.42, 7.616, 0.207], [3.853, 1.463, 4.768], [8.481, 5.946, 4.128], [1.106, 0.27, 2.825], [0.377, 3.412, 2.225], [5.252, 3.345, 7.293], [5.541, 10.601, 10.302]]}}, "run_times": ["melt and quench on the learned potential PET-MAD-S 1.6, 5 runs (100 to 103 atoms): 7,271 to 8,319 s each on 4 vCPUs (AMD EPYC).", "r²SCAN+rVV10 relaxation in VASP, 6 runs (98 to 103 atoms): 591 to 2,448 s each on 16 vCPUs (AMD EPYC).", "r²SCAN response to a field in VASP, 4 runs (98 to 103 atoms): 847 to 2,082 s each on 16 vCPUs (AMD EPYC, Intel Xeon).", "r²SCAN+rVV10 force constants in VASP, 4 runs (98 to 103 atoms): 903 to 1,149 s each on 16 vCPUs (AMD EPYC, Intel Xeon).", "r²SCAN+rVV10 elastic constants in VASP, 6 runs (98 to 103 atoms): 1,587 to 2,185 s each on 16 vCPUs (AMD EPYC, Intel Xeon).", "HSE06 levels in VASP, 4 runs (98 to 103 atoms): 134 to 297 s each on 16 vCPUs (AMD EPYC, Intel Xeon).", "r²SCAN optical spectrum in VASP, 4 runs (98 to 103 atoms): 550 to 1,026 s each on 16 vCPUs (AMD EPYC, Intel Xeon).", "melt and quench on the learned potential PET-MAD-S 1.6 (98 atoms): 2,385 s on 16 vCPUs (AMD EPYC).", "r²SCAN response to a field in VASP (again, by damped steps, as the Born charges had missed their sum rule) (98 atoms): 2,006 s on 16 vCPUs (AMD EPYC)."]}